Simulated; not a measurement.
{"formula": "CeNi4Si", "space_group": "Cmmm", "property": "orbital make-up of the electronic states", "method": {"name": "r²SCAN, with Löwdin's projections of the states", "program": "our DFT code", "known_error": "In our tests on 61 crystals, our DFT code and VASP agreed within 0.05 eV on a centre and 1 point on a share nine times in ten, but another choice of orbitals often changes a share by 10 to 60% of itself, and typically moves a centre by 0.1 eV, or by 0.3 for an early metal's d and 0.7 for a metal's p."}, "notes": ["Our DFT code projects the states on free atoms' orbitals, made orthogonal by Löwdin's method, and our own script averages over energy, so counts and shares are approximate.", "A shell's centre is the mean energy of the middle 80% of its filled states, over all its element's atoms, and its marks are the means around their 10% and 90% points. Its count includes its share of the bonds, so a formally empty shell has one too.", "Energies are from the Fermi level, and states are counted down to −12 eV, or −17 for Ce 5d and Si 3p. A shell may have gaps between its marks, so its centre is a mean and needn't be a level. Weight in a distant band can pull a mark far out, and the centre too.", "Densities of states are of both spins, and are converged to about 5%, except beside narrow peaks and in dips. Those at the Fermi level are averaged over about 0.1 eV, so beside a steep edge they take in its tail.", "The rest of the states lies in shells that aren't named, such as most elements' outer s, or in no orbital, as between the atoms. Most metals' empty p shells aren't projected on, so their neighbours' counts and shares take in part of that weight.", "The d shell of Ce is wide enough to take in part of the neighbours' states, so its weight in the filled states and at the Fermi level can be too high.", "These states are calculated without spin–orbit coupling, which would split Ce 4f.", "The remaining notes are on the crystal's structure and ground state.", "r²SCAN leaves the 4f electron of trivalent Ce at the Fermi level, which can make an insulator a metal. A partly filled 4f shell has several states in r²SCAN, and a calculation can end in one that is up to 0.1 eV per atom above the lowest."], "values": {"filled_shells": {"Ce 5d": {"electrons_per_atom": 2.8, "centre_eV": -3.08, "lower_mark_eV": -6.5, "upper_mark_eV": -0.6}, "Ce 4f": {"electrons_per_atom": 1.0, "centre_eV": -1.25, "lower_mark_eV": -3.2, "upper_mark_eV": -0.1}, "Ni 3d": {"electrons_per_atom": 8.8, "centre_eV": -2.21, "lower_mark_eV": -3.8, "upper_mark_eV": -1.0}, "Si 3p": {"electrons_per_atom": 3.1, "centre_eV": -4.22, "lower_mark_eV": -6.3, "upper_mark_eV": -1.2}}, "states_at_the_fermi_level_per_eV_per_atom": 0.79, "mean_states_per_eV_per_atom_in_ranges_from_the_fermi_level": {"−1.5 to 0 eV": 1.48, "−0.3 to 0 eV": 0.78, "0 to 0.3 eV": 1.19, "0 to 1.5 eV": 1.95}, "shares_at_the_fermi_level_percent": {"Ni 3d": 38, "Ce 4f": 30, "Ce 5d": 14, "Si 3p": 6, "the rest": 13}, "states_at_the_fermi_level_per_eV_per_atom_of_its_element": {"Ce 5d": 0.65, "Ce 4f": 1.42, "Ni 3d": 0.45, "Si 3p": 0.29}}, "structure": {"cell": {"a": 5.031, "b": 8.079, "c": 3.991}, "sites": [["Ce", "2a", 0, 0, 0], ["Ni", "4f", 0.25, 0.25, 0.5], ["Ni", "4i", 0, 0.3383, 0], ["Si", "2c", 0.5, 0, 0.5]], "relaxed_in": "r²SCAN", "starting_structure": "a calculated one from the Materials Project"}, "ground_state": {"method": "r²SCAN", "program": "our DFT code", "energy_above_hull_meV_per_atom": 0, "magnetic_order": "none"}, "notes_on_the_results": {"notes": ["Within 1.5 eV of the Fermi level the density of states, per eV and atom and averaged over about 0.1 eV, is highest (6.41) at +0.60 eV. It stays above half of that from +0.48 to +0.78 eV. Within 1.5 eV of the Fermi level it is lowest (0.45) at −0.50 eV."]}, "run_times": {"this_property": ["Our DFT code, r²SCAN single point with density of states (6 atoms, 576 k-points, 3,825-point k-mesh for the density of states): 29 s on 16 vCPUs (Intel Xeon)."]}}